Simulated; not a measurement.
{"formula": "MgZr4Te8", "space_group": "C2/m", "property": "band gap", "method": {"name": "HSE06, without phonons or spin–orbit coupling, but for the values that name the coupling", "program": "dft", "known_error": "In our tests HSE06 closed several narrow gaps, of up to 0.3 eV, and an optical one of 0.75 eV. A zero can also be false where the real crystal has a lower symmetry."}, "notes": ["The calculation keeps the crystal's symmetry, so it could miss a gap that needs orbitals or charges to order, or atoms to pair."], "values": {"band_gap_eV": 0.0, "band_gap_with_spin_orbit_eV": 0.0}, "structure": {"cell": {"a": 13.832, "b": 8.001, "c": 9.744, "beta": 134.85}, "sites": [["Mg", "2a", 0, 0, 0], ["Zr", "4h", 0, 0.2624, 0.5], ["Zr", "4i", 0.2549, 0, 0.5011], ["Te", "4i", 0.0436, 0, 0.7498], ["Te", "4i", 0.452, 0, 0.2353], ["Te", "8j", 0.2059, 0.2553, 0.2408]], "relaxed_in": "r²SCAN+rVV10", "starting_structure": "a guess, made by putting other elements into another crystal's structure, and relaxing or resizing it with learned potentials"}, "ground_state": {"method": "r²SCAN+rVV10", "program": "dft", "energy_above_hull_meV_per_atom": 4, "band_gap_eV": 0.0, "band_gap_with_spin_orbit_eV": 0.0, "magnetic_order": "none"}, "notes_on_the_results": {"notes": ["When HSE06 is made self-consistent with spin–orbit coupling, there is still no gap."]}, "run_times": {"this_property": ["HSE06 single point with band energies (13 atoms, 45 k-points, bands at 12 k-points): 32 s on 16 vCPUs (AMD EPYC).", "r²SCAN+SOC single point with band energies (13 atoms, 72 k-points, with a search for the band edges over many further k-points): 73 s on 16 vCPUs (AMD EPYC).", "HSE06+SOC single point with band energies (13 atoms, 45 k-points, bands at 4 k-points): 7.6 min on 16 vCPUs (AMD EPYC).", "r²SCAN single point (13 atoms, 3×3×3 k-mesh): 12 s on 4 vCPUs (AMD EPYC).", "r²SCAN single point (13 atoms, 240 k-points): 18 s on 16 vCPUs (AMD EPYC).", "r²SCAN single point with band energies (13 atoms, 5×5×5 k-mesh, bands at 187 k-points): 20 s on 16 vCPUs (AMD EPYC).", "Together these used 2.7 vCPU-hours."]}}